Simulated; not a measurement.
{"formula": "Pt3Si", "space_group": "C2/m", "property": "surface energy and work function", "of": {"face": "(1 1 -1)", "termination": "Pt, with PtSi at 0.62 Å beneath it as cut"}, "method": {"name": "r²SCAN on a slab", "program": "dft", "known_error": "In our r²SCAN tests, work functions were 0.2 eV too low on average and up to 0.7 (37 faces of 16 crystals), and five elements' mean surface energies within 21% of measurement; compounds' are untested."}, "notes": ["The surface stress is rough: in our test on one face of a metal, it went from 0.8 to 1.9 N/m with the mesh and the thickness.", "The cut breaks 26.1 Pt–Pt (2.78 to 2.90 Å) and 7.5 Pt–Si (2.34 Å) bonds per nm², besides 7.5 Pt–Si (3.14 Å) contacts, for the two new faces together.", "The slab is bare and stoichiometric. A learned potential (PET-OMat) chose its cut and starting positions, from which r²SCAN relaxed it. A reconstruction may have been missed, and no other thickness was tried.", "The values leave out spin–orbit coupling."], "values": {"surface_energy_J_per_m2": 1.59, "work_function_eV": 5.31, "tensile_surface_stress_averaged_over_directions_N_per_m": 4.9, "outer_atoms_move_out_from_slab_middle_A": {"Pt": -0.25}}, "structure": {"cell": {"a": 7.685, "b": 7.859, "c": 5.39, "beta": 132.98}, "sites": [["Pt", "4g", 0, 0.1827, 0], ["Pt", "4h", 0, 0.2741, 0.5], ["Pt", "4i", 0.2848, 0, 0.6418], ["Si", "4i", 0.2879, 0, 0.0794]], "relaxed_in": "r²SCAN", "starting_structure": "a calculated one from the Materials Project", "slab": {"atoms": 24, "thickness_A": 13.3, "surface_cell": {"a": 5.5, "b": 5.57, "gamma": 118.9}}}, "ground_state": {"method": "r²SCAN", "program": "dft", "energy_above_hull_meV_per_atom": 72, "magnetic_order": "none"}, "notes_on_the_results": {"notes": ["Relaxing forms new Pt–Si bonds of 2.40 Å in place of severed ones."]}, "run_times": {"this_property": ["The learned potential PET-OMat, first guess at the structure, which DFT may not use (8 atoms): 9 s on 4 vCPUs (Intel Xeon).", "The learned potential PET-OMat, screening and relaxations of candidate slabs, 3 runs (at most 112 atoms): from 50 s (1 face) to 4.1 min (13 faces) on 16 vCPUs (AMD EPYC), summing to 6.0 min.", "r²SCAN relaxation in a fixed cell, 5 runs (24 atoms, 49 k-points, cell with vacuum): from 21 s (5 steps) to 63 s (6 steps) on 16 vCPUs (AMD EPYC), summing to 3.2 min.", "r²SCAN single point, 8 runs: from 13 s (8 atoms, 1,700 k-points) to 50 s (24 atoms, 100 k-points, cell with vacuum) on 16 vCPUs (AMD EPYC), summing to 3.9 min.", "Together these used 3.5 vCPU-hours.", "These runs were for 5 cuts of its faces together."]}}